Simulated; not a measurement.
{"film": "amorphous Ga–Zn oxide (Ga:Zn = 2:1)", "defect": "an oxygen vacancy", "method": "Plane-wave PAW DFT in VASP 6.6.1, with the potentials In_d, Ga_d_GW, Zn, O and H, at 450 eV, in a periodic amorphous cell of about 72 metal atoms, made self-consistent at the one k-point (¼, ¼, ¼). Each run begins with a rough one in PBEsol, which in a charged cell gives a BRMIX warning, as it starts from neutral atoms. Every run is a single point at a structure that r²SCAN relaxed in our DFT code, in a cell that a learned potential had quenched. A defect's structure is a minimum from a search about one site. It needn't be the lowest there, nor its charge the stable one. The cell has one defect for about 100 O, and a uniform background cancels any charge. Its O are matched to the perfect film's by the least movement, which also names any vacant site, and a distance from the defect is from the nearest of that site and its H. r²SCAN and LAK are meta-GGAs, and HSE06 is a screened hybrid. A shift is a core electron's binding energy, as XPS sees it, less its element's mean in the perfect cell. An initial-state shift has no hole, and is that of the depth of r²SCAN's 1s level, for the metals too. A shift with the hole comes from the cost in total energy of taking an electron from one atom's O 1s, In 3d, Ga 2p or Zn 2p shell and out of the cell, while the valence electrons relax, without spin, and the atoms and the other core electrons are held. That cost less the 1s level's depth is set against its mean over eight O, or two atoms of that metal, drawn at random from the perfect cell, and the difference is added to the initial-state shift. A defect's cell is aligned with the perfect one on the levels of the half of the atoms that lie furthest from the defect. The atoms described are any hydroxyl's O, the nearest metal to any H on metal and, where electrons are trapped, the nearby metal or pair of metals whose spheres gain most s electrons in r²SCAN. Beside an H, those must also match the metals that hold the electrons in our DFT code. If that leaves no O or no metal, the most changed one is added, which is that within 4 Å whose 1s level the defect moves most, up or down. In, Ga and Zn count as bonded to O within 2.65, 2.35 and 2.5 Å, and to H within 2.45, 2.2 and 2.25, and H to O within 1.3.", "film's_making": "The film is modelled by 8 cubic, periodic and stoichiometric cells of 168 atoms, with no surface and no hydrogen of their own. A learned potential cooled each from a melt, at 10 K/ps from 1,900 to 700 K, at no pressure. r²SCAN relaxed the cells to zero pressure, though a cube keeps a shear stress of about 1 GPa, and aged them: it put a vacancy (neutral, and +2) or a proton at each O, or a hydride beside each metal atom, relaxed, undid that and relaxed again, and kept any form that was over 0.04 eV lower with no O–O or metal–metal bond. A wider search can still find lower ones. A sputtered or ALD film isn't made so, and its structure may differ.", "known_errors": "An initial-state shift can have the wrong sign beside a defect: in our first 450 or so defects, r²SCAN's hole added 0.4 to 1.0 eV at a hydroxyl, and took 0.3 to 1.0 eV from a metal with trapped electrons, 0.2 ± 0.1 from a hydride's metal and 0.1 ± 0.2 from an O beside a vacancy. Beside a charged defect that was alone, with no free carriers, the shifts would be roughly 0.2 eV higher for each positive charge and lower for each negative one, which can be 100% of them, and that isn't added. The few drawn atoms leave the zero of the shifts with a hole unsure by about 0.04 eV, or 8% of a shift of 0.5 eV. In five defects' cells, a cutoff of 600 eV or four k-points moved r²SCAN's shifts by at most 0.01 eV, or 2% of their mean size. Between gases, such shifts were within about 5% of those of PySCF with all electrons, though each metal had only two or three gases. No larger cell was tried, and no second code has repeated a film.", "lab_check": "Against hydroxyls' measured O 1s shifts in eight crystalline hydroxides and oxyhydroxides, r²SCAN's were 14% (0.16 eV) off on average, mostly too small, which passes our bar of 25%. LAK's and HSE06's were 12% off. In amorphous InGaZnO₄, ZnGa₂O₄ and ZnAl₂O₄, seven separations of O 1s from a metal's line, less the same in that metal's own oxide, were 92% (0.23 eV) off in r²SCAN, which misses that bar, though the sources themselves scatter by 0.1 to 0.3 eV. The shifts of metal–metal bonds in GaSe and InSe had the right sign and were 33% too small, but are too few for a test. No shift at a vacancy or a hydride was checked.", "series": "XPS shifts: oxygen vacancies in amorphous Ga–Zn oxide (Ga:Zn = 2:1)", "cell": {"name": "cell 1, site 101", "atoms_with_no_defect": "Ga48 Zn24 O96", "side_Å": 12.83, "film's_density_g/cm³": 5.08}, "charge": "+2", "metals_about_the_vacant_site_in_the_perfect_film": "Ga2Zn", "atoms_within_4_Å_of_the_defect_or_described_below,_by_their_numbers_in_this_cell,_xyz_in_Å": "the vacant site: 0.00 0.00 0.00; Zn 67: -1.51 1.54 -1.41; O 162: 2.39 0.08 1.23; O 75: -1.73 -1.69 1.33; Ga 42: -0.81 -2.81 0.33; O 77: -2.58 -0.08 -1.46; Ga 10: 1.40 0.92 2.51; O 118: 0.06 1.94 -2.40; Ga 2: -2.35 -0.15 2.07; Ga 6: 2.43 -1.78 0.96; O 143: 0.98 -2.94 0.86; O 132: -0.01 -0.05 3.23; O 142: 0.71 2.57 2.03; O 106: -1.93 1.58 2.24; O 137: -1.72 2.91 -0.12; O 135: -0.65 -3.11 -1.44; Ga 14: -0.71 3.50 1.29; O 166: 3.70 0.88 -1.09", "atoms": [{"line": "O 1s of atom 106", "is": "the most changed O within 4 Å", "neighbours_(and_how_many_O_each_metal_has)": "Ga at 1.80 Å (4 O), Ga at 1.85 Å (4 O), Zn at 2.00 Å (4 O)", "from_the_defect_Å": 3.36, "in_the_perfect_film": "Ga at 1.83 Å (4 O), Ga at 1.84 Å (5 O), Zn at 2.16 Å (6 O)", "moved_from_there_Å": 0.09, "initial-state_shift_in_r²SCAN_eV": 0.08, "of_which_the_change_from_the_perfect_film_eV": 0.62, "shift_with_the_hole_eV": {"r²SCAN": 0.1, "LAK": 0.1, "HSE06": 0.12}}, {"line": "Zn 2p of atom 67", "is": "the most changed metal within 4 Å", "neighbours": "O at 1.90, 1.90 and 1.94 Å; nearest metal Zn at 2.97 Å", "from_the_defect_Å": 2.58, "in_the_perfect_film": "O at 1.93, 1.94, 1.99 and 2.06 Å; nearest metal Zn at 3.12 Å", "moved_from_there_Å": 0.6, "initial-state_shift_in_r²SCAN_eV": 0.56, "of_which_the_change_from_the_perfect_film_eV": 0.79, "shift_with_the_hole_eV": {"r²SCAN": 0.5, "LAK": 0.48, "HSE06": 0.53}}], "other_atoms_within_4_Å": {"columns": "the atom (and its neighbours), its distance from the defect in Å, its initial-state shift in r²SCAN, and the change in that from the perfect film, in eV", "rows": ["O 162 (Ga3) 2.69 0.23 0.16", "O 75 (Ga2Zn) 2.76 0.20 0.36", "Ga 42 (4 O) 2.95 0.34 0.34", "O 77 (Ga2Zn) 2.96 0.46 0.26", "Ga 10 (4 O) 3.02 0.27 0.21", "O 118 (GaZn2) 3.08 -0.25 0.20", "Ga 2 (4 O, was 5 O) 3.13 -0.03 0.43", "Ga 6 (4 O) 3.17 -0.04 0.02", "O 143 (Ga3) 3.22 0.34 -0.16", "O 132 (GaZn2, was Ga2Zn2) 3.23 -0.05 -0.11", "O 142 (Ga3, was Ga3Zn) 3.35 -0.10 -0.10", "O 137 (GaZn2) 3.38 -0.27 0.24", "O 135 (Ga3) 3.49 0.07 0.06", "Ga 14 (4 O) 3.79 -0.34 0.11", "O 166 (Ga2Zn) 3.95 -0.05 -0.02"]}, "initial-state_shifts_in_r²SCAN_of_the_cell's_95_O": {"mean_change_from_the_perfect_film_of_the_11_within_4_Å_eV": 0.14, "greatest_eV": {"here": 0.97, "at_the_same_sites_in_the_perfect_film": 0.99}, "number_over_+0.8_eV": {"here": 5, "at_the_same_sites_in_the_perfect_film": 5}}, "rough_addition_to_the_shifts_beside_the_defect_if_it_were_alone,_with_no_background_or_free_carriers,_as_a_point_charge_in_the_film's_calculated_static_permittivity_eV": 0.5, "mean_seconds_for_one_hole_on_16_vCPUs,_with_the_last_two_starting_from_r²SCAN's_orbitals": {"the start in PBEsol": 203, "r²SCAN": 260, "LAK": 254, "HSE06": 2221}, "run_times": ["r²SCAN ground state, with core levels and field gradients, in VASP, 2 runs (167 to 168 atoms): 550 to 624 s each on 16 vCPUs (AMD EPYC, Intel Xeon).", "single points with a core hole in r²SCAN, then LAK, then HSE06, in VASP, 2 runs (167 atoms): 2,932 to 2,946 s each on 16 vCPUs (AMD EPYC).", "LAK ground state, with core levels and field gradients, in VASP (167 atoms): 501 s on 16 vCPUs (Intel Xeon).", "HSE06 ground state, with core levels and field gradients, in VASP (167 atoms): 2,548 s on 16 vCPUs (Intel Xeon)."]}